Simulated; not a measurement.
{"formula": "KZr(HPO4)(PO4)", "space_group": "P2/c", "property": "point defect", "of": {"defect": "Cl on O's site", "site": ["O", "4g", 0.2548, 0.2913, 0.2142]}, "method": {"name": "r²SCAN supercell at one k-point, searched from several starting structures in PBEsol, corrected for its size, and set against HSE06's band edges", "program": "VASP 6.6.1, with our DFT code for the band edges and the permittivity, and pydefect 0.10.1 for the correction"}, "notes": ["The remaining notes are on the crystal's structure and ground state.", "The gap in r²SCAN is typically 20 to 30% too narrow, by our tests."], "caution": "Some of these results are doubtful; see the notes after them.", "structure": {"cell": {"a": 9.278, "b": 5.382, "c": 16.589, "beta": 114.28}, "sites": [["K", "2e", 0, 0.0244, 0.25], ["K", "2f", 0.5, 0.9381, 0.25], ["Zr", "4g", 0.2527, 0.2256, 0.4982], ["H", "4g", 0.2528, 0.4634, 0.2425], ["P", "4g", 0.1627, 0.2733, 0.111], ["P", "4g", 0.3347, 0.2747, 0.8847], ["O", "4g", 0.0126, 0.2408, 0.4098], ["O", "4g", 0.1942, 0.4925, 0.5698], ["O", "4g", 0.2263, 0.0418, 0.0839], ["O", "4g", 0.254, 0.296, 0.7846], ["O", "4g", 0.2548, 0.2913, 0.2142], ["O", "4g", 0.2639, 0.0554, 0.9161], ["O", "4g", 0.3126, 0.4857, 0.4285], ["O", "4g", 0.4874, 0.2223, 0.5865]], "relaxed_in": "r²SCAN", "starting_structure": "a calculated one from the Materials Project"}, "values": {"host_band_gap_eV": 6.18, "stable_charges": [1, -1], "transition_levels": [{"charges": "+1/-1", "above_valence_band_eV": 4.39, "below_conduction_band_eV": 1.79}], "formation_energy_with_fermi_level_at_valence_band_top_eV": {"+1": -1.72, "0": 3.16, "-1": 7.06}, "formation_energy_with_fermi_level_in_mid_gap_eV": 1.37, "growth_for_these_energies": {"favours_the_defect": "most", "chemical_potentials_from_elements_at_0_K_eV": {"Cl": -1.2, "O": -2.01}, "in_equilibrium_with": ["the phases into which the crystal would decompose, in its place", "H₂ gas at 1000 K and 1 bar", "solid KH₂PO₄ from the Materials Project", "solid KZr₂(PO₄)₃ from the Materials Project", "solid KCl from the Materials Project", "solid ZrP₂O₇ (structure by analogy)"]}, "capture_of_a_carrier": {"charge_before": -1, "captures": "hole", "zero_phonon_line_eV": 3.9, "relaxation_energy_eV": 1.79, "mean_phonon_energy_meV": 75, "huang_rhys_factor": null, "classical_barrier_to_nonradiative_capture_eV": 0.62, "emission_peak_if_radiative_eV": 2.11, "emission_width_at_300_K_eV": 0.91}}, "ground_state": {"method": "r²SCAN", "program": "our DFT code", "energy_above_hull_meV_per_atom": 5, "magnetic_order": "none"}, "notes_on_the_results": {"notes": ["Charges from +1 to −1 were calculated, in a supercell of 104 atoms whose images lie 10.7 Å apart. There, at one mean-value k-point, away from Γ, VASP relaxed 13 defect structures with PBEsol, and then, with r²SCAN, the best at each charge that the defect held. A relaxation stops, often at its first step in the second functional, once it is predicted to gain under 4 meV more in the first or 8 meV in the second, and that gain is counted. One that runs out of steps may have up to 50 meV left. The size correction (after Kumagai and Oba) uses a static permittivity of 7.7 to 8.5 by axis. Of three sites it is on the one that is lowest at a charge of +1, by 0.49 and 0.58 eV in PBEsol. Its other charges were started only there, and on another site its levels may differ. Of the eight sites that O has, only three were calculated.", "Aligned by the mean electrostatic potential, HSE06's valence-band top lies 0.81 eV below r²SCAN's, and its conduction-band bottom 0.36 eV above r²SCAN's, whose gap is 5.01 eV with the supercell's settings. Unless it is said below, a deep level stays put while those edges move, so its depth changes by that edge's shift.", "The level (+1/−1) takes more than one electron at once (negative U), and there the charge 0 lies 0.49 eV higher.", "At a charge of +1, it has 1 H at 2.01 Å and 1 P at 2.08 Å, where O had 1 H at 1.04 Å and 1 P at 1.57 Å, and lies 0.5 Å off the site, and one H atom has moved 0.8 Å away from the defect's site. At a charge of −1, it has 1 H at 1.77 Å, where O had 1 H at 1.04 Å and 1 P at 1.57 Å (of which 1 P is now 3.11 Å away), and lies 2.0 Å off the site, and one H atom has moved 0.9 Å away from the defect's site.", "These energies put the crystal 5 meV per atom above its competing phases of other formulas, which is within the functional's error, so it is taken as level with them, which narrows the chemical potentials' range or fixes them.", "At a charge of −1 the defect can capture a hole from the valence-band top, which frees 3.90 eV. The atoms then move, by 6.9 amu^½ Å in mass-weighted distance, and give 1.79 eV to phonons, so the emission peaks at 2.11 eV. Of that relaxation, 0.36 eV is the correction for the cell's size, mostly for the ions' polarisation beyond it. The motion and its forces are only those within the cell. By the forces that set off that motion, the phonons' mean energy is 75 meV, and so the Huang–Rhys factor is 24. That makes the band 0.86 eV wide at half its height in the cold, and 0.91 eV at 300 K. The two states' parabolas cross 0.62 eV up, which is the classical barrier to capture without light. Any error in HSE06's gap passes into these energies. This capture is at the level (0/−1), 3.90 eV above the valence-band top and 2.28 eV below the conduction-band bottom. That isn't among the levels above, since the state at a charge of 0 misses being stable by 0.49 eV where it comes nearest. In that state, with one unpaired electron and 61% of the atoms' spin on one P and one Cl, it has 1 H at 1.83 Å, where O had 1 H at 1.04 Å and 1 P at 1.57 Å (of which 1 P is now 2.77 Å away), and lies 1.6 Å off the site, and one H atom has moved 0.8 Å away from the defect's site. Stiff modes rule the phonons' mean energy, and far softer ones the atoms' motion, so that Huang–Rhys factor can't be trusted. The hole is taken from its band's edge, though by this method it first traps itself in this crystal, by 1.21 eV, which would lower the zero-phonon line by as much. In our tests in GaN, this method's emission peaks were 0.15 to 0.9 eV too low.", "Cl₂, H₂ and O₂ are taken as no richer than at 1000 K and 1 bar, and all else is at 0 K. With the Fermi level less than 1.72 eV above the valence-band top its energy is below zero, so it would form until it had pushed the Fermi level back.", "At a charge of −1 it has moved so far that it is really an interstitial beside a vacancy. Only the nearest neighbours are listed, so longer bonds may be left out. HSE06 often makes so wide a gap too narrow, by a few tenths of an eV or, in the widest, by over 2 eV, so levels may lie further from one edge or both than is given, and one just inside the true gap may be missed. The edges' error also passes into the formation energies of charged states, and of those with a shallow or localised carrier."], "on_the_method": {"known_error": "Twenty donors' levels were 0.15 eV from measured ones on average, but the seven deeper than 0.1 eV were 0.4 off and the worst 1.4; formation energies were 0.5 eV off for Schottky and Frenkel pairs, nearly all in halides, and a like calculation of neutral oxygen vacancies was 0.8 eV off."}}, "run_times": {"this_property": ["Our DFT code, r²SCAN single point (52 atoms, 12 k-points): 11 s on 16 vCPUs (AMD EPYC).", "Our DFT code, HSE06 single point with band energies (52 atoms, 8 k-points, bands at 3 k-points): 2.7 min on 32 vCPUs (AMD EPYC).", "Our DFT code, r²SCAN single point with band energies (52 atoms, 30 k-points, bands at 4 k-points): 17 s on 16 vCPUs (AMD EPYC).", "Our DFT code, r²SCAN DFPT Γ-point phonons, permittivity and Born charges with their ground state (52 atoms, 12 k-points, further k-points of its own for the field's response): 2.7 min on 16 vCPUs (AMD EPYC).", "pydefect, finite-size charge corrections, 13 runs: 2 to 4 s each on 4 vCPUs, summing to 36 s.", "Its runs, timed or not, include those on the perfect crystal, and any on an element, but not those behind its hull of competing phases."]}}